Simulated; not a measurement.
{"formula": "Ti2ON", "space_group": "P4/mmm", "property": "optical response and colour of a metal", "method": {"name": "r²SCAN", "program": "dft", "known_error": "In our tests on 21 metals, its reflectance near 633 nm missed the measured one by 4 percentage points in the median, but by 19 to 28 in copper, TiN and AuAl₂, and in an earlier test by 38 in VN."}, "notes": ["The spectrum is that of independent particles, without local fields or spin–orbit coupling. The free electrons' damping isn't calculated, but taken as 0.1 eV. The transitions between bands are smeared by 0.1 eV, and their lifetimes, which would smooth peaks and dips, are left out.", "A reflectance is a flat surface's at normal incidence, and the colour is that of its mirror reflection in daylight. They and ε are means over polarisations. The film is free-standing and has that mean ε, and the sunlight is AM1.5G. The sphere is far smaller than the wavelength, and a value for a range is a mean over photon energy.", "These are the figures of the magnetic order that is given, and can change much with that order. The plasma energy and colour can be far off if the moments are false.", "The lowest plasmon is taken as the first energy at which ε₁ rises through zero with an ε₂ under 2, or under 5 if that zero is sharp. The strongest peak of energy loss can lie far higher."], "caution": "The crystal's structure or ground state is in some doubt; see the notes after the results.", "values": {"unscreened_plasma_energy_of_free_electrons_eV": 6.61, "polarisation_of_plasmon_and_onset": "across c", "lowest_plasmon_eV": 3.75, "interband_onset_eV": null, "width_of_clear_window_above_plasmon_eV": 0.0, "reflectance_percent": {"450 nm": 73, "550 nm": 84, "633 nm": 88, "650 nm": 89}, "permittivity_at_633_nm": {"ε1": -16, "ε2": 4.5}, "interband_ε2": {"0.5 eV": 110, "0.75 eV": 39, "1 eV": 21, "1.25 eV": 12, "1.5 eV": 7.7, "2 eV": 3.7, "3 eV": 2.0, "5 eV": 2.9}, "plasmonic_quality_−ε1/ε2_at_633_nm": 3.6, "colour_CIELAB": {"L*": 94, "a*": 0, "b*": 8, "C*": 8}, "sunlight_absorbed_by_an_opaque_piece_percent": 15, "daylight_through_a_10_nm_film_percent": 51, "width_of_hyperbolic_range_eV": null, "absorption_of_a_small_sphere_in_water_um2_per_um3": {"400 to 700 nm": 47, "700 to 1350 nm": 1.4}, "mean_interband_ε2_from_800_to_2500_nm": 29}, "structure": {"cell": {"a": 3, "c": 4.247}, "sites": [["Ti", "1a", 0, 0, 0], ["Ti", "1d", 0.5, 0.5, 0.5], ["O", "1b", 0, 0, 0.5], ["N", "1c", 0.5, 0.5, 0]], "relaxed_in": "r²SCAN", "starting_structure": "an ordered model of a disordered alloy, made by putting other elements into a structure from the Materials Project or the Crystallography Open Database and relaxing it with the learned potential PET-OMat"}, "ground_state": {"method": "r²SCAN", "program": "dft", "energy_above_hull_meV_per_atom": 130, "magnetic_order": "antiferromagnetic", "kind_of_order_is_decided_in_this_method": false}, "notes_on_the_results": {"notes": ["The free electrons' plasma energy is 6.61 eV (6.7 across c and 6.4 along c). The plasmon is given for light polarised across c, where the crystal conducts best. With the transitions between bands, the lowest plasmon lies at 3.75 eV, where that polarisation's ε₁ rises through zero and ε₂, with the free electrons' part, is 1.8. By axis, the lowest plasmons are: 3.75 eV across c and 3.86 eV along c.", "For light polarised across c, the ε₂ of the transitions between bands is already over 1 at 0.3 eV, the lowest energy that is looked at, so no onset is given. It is over 1 at the plasmon, so no clear window, in which it would stay under 1, opens there.", "Between 0.5 and 5 eV, a small sphere of it in water absorbs with its most prominent peak at 3.12 eV, where its cross-section for each volume is 167 μm² per μm³ and ε is −3.2 + 1.8i for the polarisation that absorbs most. The sphere's plasmon needs ε₁ near −3.5 and a small ε₂.", "From 7.57 eV to 7.77 eV, ε₁ is negative for one polarisation and positive for another, and that is the widest of several such stretches. But to count as hyperbolic it has to be larger in size than ε₂ in both, and no such range is 0.05 eV wide. Within that stretch it comes nearest at 7.68 eV, where ε is 1.8 + 6.0i across c and −0.15 + 5.6i along c.", "The order of its spins splits polarisations that the structure makes alike, so its contrast between polarisations and any hyperbolic range may owe something to that order, and aren't given as values.", "The remaining notes are on the crystal's structure and ground state.", "The magnetic order is undecided, since the lowest states are too close to rank with confidence. Only some starts reach its moments, and DFT often gives such a metal moments that the real one lacks, so this one's may not be real."]}, "run_times": {"this_property": ["r²SCAN single point with independent-particle optics (8 atoms, 2,662 k-points, 47 empty bands, spin-polarised): 14 min on 16 vCPUs (AMD EPYC)."]}}